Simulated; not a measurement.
{"formula": "LuAlO3", "space_group": "I4/mcm", "property": "spin–orbit splittings at the band edges", "method": {"name": "r²SCAN with spin–orbit coupling", "program": "dft", "known_error": "In our tests on 11 semiconductors with no atom heavier than tellurium, r²SCAN's split-off energies were typically 5% under the measured ones (in Carrier and Wei, arXiv:cond-mat/0403409), while its gaps are usually too narrow, and its spin splittings have had only one test against measurement (Sakano et al., arXiv:1205.3005)."}, "notes": ["The bands, and so the gap, were made self-consistent with spin–orbit coupling, with no atom moved.", "The crystal has an inversion, which with time reversal keeps every level twofold, so no band's spins are split.", "r²SCAN puts lutetium's filled 4f level too high, so it may form the valence top here or mix into it, where a real crystal's doesn't.", "The remaining notes are on the crystal's structure and ground state.", "The gap in r²SCAN is typically 20 to 30% too narrow, by our tests."], "caution": "The crystal's structure or ground state is in some doubt; see the notes after the results.", "values": {"r²SCAN_gap_without_the_coupling_eV": 4.55, "r²SCAN_gap_with_the_coupling_eV": 4.51, "valence_top_at": "Γ", "conduction_bottom_at": "Γ", "valence_spin_splitting_meV": 0, "valence_spin_splitting_coefficient_α_eV_Å": 0, "conduction_spin_splitting_meV": 0, "conduction_spin_splitting_coefficient_α_eV_Å": 0}, "structure": {"cell": {"a": 5.162, "c": 7.357}, "sites": [["Lu", "4b", 0, 0.5, 0.25], ["Al", "4c", 0, 0, 0], ["O", "4a", 0, 0, 0.25], ["O", "8h", 0.1855, 0.6855, 0]], "relaxed_in": "r²SCAN", "starting_structure": "a guess, made by putting other elements into another crystal's structure, and relaxing or resizing it with learned potentials"}, "ground_state": {"method": "r²SCAN", "program": "dft", "energy_above_hull_meV_per_atom": 100, "magnetic_order": "none"}, "notes_on_the_results": {"notes": ["Without the coupling, neither edge is a threefold level that lies clear of the other bands, so no split-off energy is given.", "The remaining notes are on the crystal's structure and ground state.", "Another structure of this formula, one from the Materials Project in space group Pnma, lies 92 meV per atom below the crystal."]}, "run_times": {"this_property": ["r²SCAN+SOC single point with band energies (10 atoms, 5×5×5 k-mesh, with a search for the band edges over many further k-points): 4 s on 16 vCPUs (AMD EPYC)."]}}